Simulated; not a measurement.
{"property": "capture of carriers at a defect's level", "host": "zinc-blende GaAs", "formula": "GaAs", "space_group": "F-43m", "defect": "Ga on a site of As next to Zn on a site of Ga", "symbol": "Ga_As–Zn_Ga", "level": "(-1/-2)", "series": ["Capture at the levels of Ga_As–Zn_Ga in zinc-blende GaAs", "Capture at the (-1/-2) level of Ga_As in zinc-blende GaAs, alone and with a neighbouring defect", "Capture at the (-1/-2) level of Zn_Ga in zinc-blende GaAs, alone and with a neighbouring defect"], "method": "Every value is calculated by DFT, and not measured, in our plane-wave PAW DFT code. Each is under its method's name: the screened hybrid HSE06; DD-r²SCAN, which is r²SCAN with a share of 1/ε∞ = 0.086 of unscreened exact exchange; the middle-range hybrid HISS; or plain r²SCAN, whose gap is too narrow. The cell has 216 sites, on r²SCAN's lattice, with one mean-value k-point and smooth cutoffs centred on 300 eV (HSE06 and HISS) and 360 eV (DD-r²SCAN and r²SCAN). The defect's runs and the band edges take large frozen cores for As. Each charge's start came from a search of many sites, shapes and spins in r²SCAN and HSE06, on an earlier build. HSE06 relaxed those starts. To find two states that a downhill path joins, one charge's structure is then given the other charge and relaxed. Each method relaxed both states at those spins, and followed each along the line through the minima, with closed shells kept unpolarised. Lower electronic states were searched for at both minima's structures, and not at the other points. The points take a looser SCF tolerance than the default, which moved a test's energy by under 0.2 meV. Where the carrier leaves its orbital on the defect, the difference of the two curves is extended as a straight line. Levels have Kumagai and Oba's correction (Phys. Rev. B 89, 195205), and count from that method's own band edges. The ions beyond the cell are added, as a second vibration that a point charge displaces, to the relaxation energies, Huang–Rhys factors, light, barriers and cross-sections. Cross-sections follow Alkauskas, Yan and Van de Walle (Phys. Rev. B 90, 075202), on each method's anharmonic curves. All take HSE06's electron–phonon coupling with the bands within 26 meV of the edge, uncorrected for the cell's charge, and a point charge's Sommerfeld factor at HSE06's harmonic mean mass. That analysis is by our own code. There is no spin–orbit coupling, dispersion term, vibrational entropy or narrowing of the gap by vibrations.", "lab_check": {"result": "This kind missed most of the marks that were set before it was compared with measurements. Only its levels passed. The figures are HSE06's, mostly for Si, Ge and GaN, and no gate oxide or silicon nitride was checked.", "levels": "Passed in HSE06 and DD-r²SCAN, and missed in the other two. 55 of 57 were found, and missed by 0.13 eV on average (10% of the gap), and by up to 0.67. DD-r²SCAN's missed by 0.13, HISS's by 0.18 and r²SCAN's by 0.28. Differences within a host missed by 0.14 eV, which is 90% of their mean size, though those over 0.2 eV had the right sign in 93% of pairs. The only three in oxides (Ga₂O₃ and ZnO) were all about 0.4 eV too shallow (34 to 71% of their depth). HSE06's gaps of GaN and AlN are 8% too narrow, and the other hybrids' 5 to 16% too wide. Oxides' gaps may be further off.", "relaxation_energies": "Missed. 20 were too large by 0.17 eV on average (53% of the measured mean), as an offset and not a factor, and the other hybrids' were larger still. In GaN about 0.07 eV of that comes from how the measured ones are defined. Changes within a host were good to 28%, and those over 0.1 eV had the right sign in 96% of pairs. Ten phonon energies were 37% too low, largely as they leave out the ions beyond the cell.", "light": "Missed. All 16 energies were too low, by 0.45 eV on average (17%; DD-r²SCAN's missed by 12% and HISS's by 11%) and by up to 1.3 in ZnO, though changes over 0.2 eV within a host all had the right sign. Ten widths in GaN were within 11% on average, but their order was unreliable.", "cross_sections": "Missed badly. 30 of 44 got a value. The 16 that release under three times their relaxation energy were off by a median factor of 10, and by up to 10⁵. The other 14 were off by a median factor of about 6,000, and by up to 10¹⁰ or more, nearly all too low, as were all 7 at attractive centres.", "barriers": "Missed. The cross-sections' own had a value for only 11, which missed by 0.02 eV on average, or as much as their size. Of the 16 classical barriers on the curves, 8 were under 0.1 eV, and the rest were 0.12 to 2.3 eV. So a high barrier or a small cross-section here doesn't show that the real capture is slow."}, "known_error": "A random sample, of 69 levels of 25 defects, was repeated in HSE06 in a cell about twice as large, at one k-point. In gaps over 2 eV the levels moved by 0.3% of the gap on average, the relaxation energies by 1.5% of their mean and the barriers by 5% of theirs. In narrower gaps those were 1.3%, 7% and 27%, the last mostly in a few cases. Cross-sections typically moved under twofold, but at worst by over 10⁵ (in Ge). By the later, fuller set of those repeats, about one in nine distances between the minima, and one in seven Huang–Rhys factors, moved by 10% or more. Searching 26 crossings in all coordinates changed their barriers by about 20% of their mean, and lowered 5 by over 0.1 eV. In a small cell, VASP's HSE06 repeated 172 sums of the two relaxation energies to 0.3% of their mean in the wider gaps, and to 0.5% in the narrower. In one more it ended in another electronic state, and was 55% higher. A barrier that rests on an extended curve is rough. Searching 61 defects again, with three times the random moves, found a lower state at 7 of their 183 stable charges (4%).", "definitions": "Q is the mass-weighted distance along the straight line from the higher charge's minimum (x = 0) to the lower's (x = 1). A charge's relaxation energy is its energy at the other's structure above its own minimum. Its phonon energy is from the cell's curvature along Q about that minimum, and its Huang–Rhys factor counts the phonons in its relaxation. A barrier on the curves is the least classical energy at which the two states meet, with the carrier at its band's edge. Tunnelling or a crossing off the line can make a real activation energy far lower, and a repulsive centre's field adds to it. Marcus's is (released − λ)²/4λ, for the mean relaxation energy λ, where the two are within twofold. A capture is inverted if it releases more than the final charge's relaxation energy. Light's energies are vertical ones, between the level and that band's edge. They're given where they lie in the gap and both charges keep the carrier on the defect, and don't show that it glows. A width is at half height, for a Gaussian. It takes one vibration along the line for all those in the cell, and so is narrower than they would give wherever soft and stiff ones both take part. A cross-section is for direct capture by many phonons alone, into one final structure, and is the coefficient over √(3kT/m), with the density-of-states mass. It leaves out capture through excited or hydrogen-like states, other vibrations, Auger capture and light, so a real one can be far larger. The carrier is taken to be in its band, though many oxides trap holes by themselves. A host's atom between the sites, with an empty site beside it, has sometimes just swung aside by about 1 Å, with its bonds whole. A small v is a vacancy.", "notes_with_values_in_HSE06_unless_they_name_another_method": ["Some of these results are doubtful; see the notes after them."], "band_gap_eV": {"HSE06": 1.35, "DD-r²SCAN": 1.35, "HISS": 1.72, "r²SCAN": 0.96}, "level_above_valence_band_eV": {"HSE06": 1.29, "DD-r²SCAN": 1.21, "HISS": 1.51, "r²SCAN": 0.98}, "distance_between_the_minima_u½Å": {"HSE06": 3.67, "DD-r²SCAN": 3.75, "HISS": 3.94, "r²SCAN": 3.47}, "longest_move_of_an_atom_Å": {"HSE06": 0.31, "DD-r²SCAN": 0.32, "HISS": 0.34, "r²SCAN": 0.28}, "part_of_each_relaxation_energy_from_ions_beyond_the_cell_eV": 0.01, "states": [{"charge": -1, "net_spin_μB": 0, "structure_in_HSE06": "One Ga lies on a 4-fold site of As, with 3 Ga at 2.39 Å. One Zn lies 0.38 Å from a 4-fold site of Ga, with 3 As at 2.39 to 2.40 Å. Those two atoms are 3.10 Å apart.", "relaxation_energy_eV": {"HSE06": 0.34, "DD-r²SCAN": 0.32, "HISS": 0.42, "r²SCAN": 0.26}, "phonon_energy_meV": {"HSE06": 14, "DD-r²SCAN": 13, "HISS": 14, "r²SCAN": 13}, "Huang_Rhys_factor": {"HSE06": 24.0, "DD-r²SCAN": 23.0, "HISS": 29.0, "r²SCAN": 20.0}}, {"charge": -2, "net_spin_μB": 1, "structure_in_HSE06": "One Ga lies on a 4-fold site of As, with 3 Ga at 2.38 to 2.39 Å and 1 Zn at 2.55 Å. One Zn lies on a 4-fold site of Ga, with 3 As at 2.43 Å and 1 Ga at 2.55 Å. Those two atoms are 2.55 Å apart.", "relaxation_energy_eV": {"HSE06": 0.46, "DD-r²SCAN": 0.48, "HISS": 0.53, "r²SCAN": 0.42}, "phonon_energy_meV": {"HSE06": 21, "DD-r²SCAN": 21, "HISS": 21, "r²SCAN": 21}, "Huang_Rhys_factor": {"HSE06": 22.0, "DD-r²SCAN": 23.0, "HISS": 25.0, "r²SCAN": 20.0}}], "electron_capture": {"reaction": "Ga_As–Zn_Ga(-1) + e⁻ → Ga_As–Zn_Ga(-2)", "centre": "repulsive", "energy_released_eV": {"HSE06": 0.05, "DD-r²SCAN": 0.14, "HISS": 0.21, "r²SCAN": -0.03}, "barrier_on_the_curves_eV": {"HSE06": 0.08, "DD-r²SCAN": 0.05, "HISS": 0.05, "r²SCAN": 0.1}, "Marcus's_barrier_eV": {"HSE06": 0.07, "DD-r²SCAN": 0.04, "HISS": 0.04, "r²SCAN": 0.1}, "absorbed_light_that_frees_the_carrier_eV": {"HSE06": 0.39, "DD-r²SCAN": 0.46, "HISS": 0.63, "r²SCAN": 0.23}, "direct_multiphonon_cross_section_at_300_K_cm²": {"HSE06": 3.4e-19, "DD-r²SCAN": 1.4e-18, "HISS": 2.3e-18, "r²SCAN": 9.8e-20}, "its_range_among_the_hybrids_in_decades": 0.8, "in_HSE06": {"coupling_eV_per_u½Å": 0.0019, "coupling_taken_at": "Ga_As–Zn_Ga(-2)", "Sommerfeld_factor_at_300_K": 0.24, "coefficient_at_300_K_cm³_per_s": 1.6e-11, "cross_section_cm²": {"150 K": 2.3e-20, "450 K": 7.9e-19}, "its_activation_energy_near_300_K_eV": 0.07}}, "hole_capture": {"reaction": "Ga_As–Zn_Ga(-2) + h⁺ → Ga_As–Zn_Ga(-1)", "centre": "attractive", "energy_released_eV": {"HSE06": 1.29, "DD-r²SCAN": 1.21, "HISS": 1.51, "r²SCAN": 0.98}, "barrier_on_the_curves_eV": {"HSE06": "not found, as too few points count", "DD-r²SCAN": "not found, as too few points count", "HISS": "over 2.5", "r²SCAN": "not found, as too few points count"}, "Marcus's_barrier_eV": {"HSE06": 0.5, "DD-r²SCAN": 0.41, "HISS": 0.56, "r²SCAN": 0.31}, "emitted_light_eV": {"HSE06": 0.96, "DD-r²SCAN": 0.89, "HISS": 1.08, "r²SCAN": 0.72}, "its_width_at_0_K_eV": {"HSE06": 0.16, "DD-r²SCAN": 0.15, "HISS": 0.18, "r²SCAN": 0.13}, "doubts_on_the_cross_section": "An attractive centre often captures much faster through its hydrogen-like states.", "direct_multiphonon_cross_section_at_300_K_cm²": {"HISS": "under 1e-24"}, "in_HSE06": {"coupling_eV_per_u½Å": 0.016, "coupling_taken_at": "Ga_As–Zn_Ga(-1)", "Sommerfeld_factor_at_300_K": 8.7}}, "agreement_between_methods": {"the_level_lies": {"in the gap's upper half": "HSE06, DD-r²SCAN and HISS", "outside the gap": "r²SCAN"}, "the_electron's_capture_is": {"not inverted": "HSE06, DD-r²SCAN, HISS and r²SCAN"}, "the_hole's_capture_is": {"inverted": "HSE06, DD-r²SCAN, HISS and r²SCAN"}, "range_of_λ_among_the_hybrids_as_percent_of_its_mean": 18}, "atoms_in_HSE06": {"orbital_that_takes_the_carrier": "By Löwdin's projections at x = 0.5 and one k-point, which can make like atoms differ, it has 45% on Ga1 (mostly p) and 8% on Zn1 (mostly p), and 7% on the half of the atoms that is furthest from the defect.", "bonds_and_near_distances_that_change_most_Å_from_-1_to_-2": ["Ga1–Zn1 3.104 → 2.551", "As1–Zn1 2.393 → 2.432", "As2–Zn1 2.396 → 2.434", "As3–Zn1 2.396 → 2.434", "As2–Ga5 2.462 → 2.435", "As3–Ga6 2.462 → 2.435"], "columns": "atom | place at x = 0, in Å from the defect's middle | move to x = 1, in Å | moments at x = 0 and 1, in μB | Bader charges likewise", "nearest_atoms": ["Ga1 | 0.90 0.89 0.90 | -0.15 -0.14 -0.15 | 0.00 0.29 | 0.06 -0.04", "Zn1 | -0.90 -0.89 -0.90 | 0.18 0.17 0.18 | 0.00 0.20 | 0.55 0.46", "As1 | -2.08 0.81 -2.08 | 0.01 -0.05 0.01 | 0.00 0.03 | -0.82 -0.80", "Ga2 | -0.77 2.10 2.12 | 0.07 -0.02 -0.02 | 0.00 0.04 | 0.53 0.53", "Ga3 | 2.12 2.10 -0.77 | -0.02 -0.02 0.07 | 0.00 0.04 | 0.53 0.53", "Ga4 | 2.13 -0.75 2.13 | -0.03 0.07 -0.03 | 0.00 0.03 | 0.53 0.53", "As2 | -2.08 -2.08 0.82 | 0.00 0.00 -0.04 | 0.00 0.04 | -0.81 -0.80", "As3 | 0.82 -2.08 -2.08 | -0.04 0.00 0.00 | 0.00 0.04 | -0.81 -0.80", "Ga5 | -3.49 -3.49 -0.63 | 0.00 0.00 0.00 | 0.00 0.02 | 0.80 0.80", "Ga6 | -0.63 -3.49 -3.49 | 0.00 0.00 0.00 | 0.00 0.02 | 0.80 0.80"]}, "curves_in_HSE06": {"columns": "x | Q in u½Å | the cell's energy in eV above its own minimum, of Ga_As–Zn_Ga(-1) | of Ga_As–Zn_Ga(-2). Brackets mark a point that the curve leaves out, as one charge's electrons are changing their state there or before it, and a dash one that wasn't obtained.", "points": ["-2.82 | -10.35 | 2.597 | –", "-2.09 | -7.69 | 1.408 | –", "-1.40 | -5.14 | 0.612 | –", "-0.68 | -2.51 | 0.142 | (0.882)", "0.00 | 0.00 | 0.000 | 0.444", "0.25 | 0.92 | 0.019 | 0.275", "0.50 | 1.84 | 0.076 | 0.135", "0.75 | 2.75 | 0.175 | 0.038", "1.00 | 3.67 | 0.325 | 0.000", "1.50 | 5.49 | 0.864 | 0.224", "1.78 | 6.52 | 1.435 | 0.665", "2.04 | 7.50 | 2.336 | 1.479", "2.27 | 8.35 | (3.584) | 2.696"]}, "host_crystal": {"primitive_cell_Å": ["2.8340 -2.8341 0.0000", "-2.8340 0.0000 -2.8340", "2.8340 2.8341 0.0000"], "supercell_matrix": [[3, 6, 3], [3, 0, 3], [3, 0, -3]], "nearest_image_Å": 17, "means_over_directions_in_r²SCAN": {"optical_permittivity": 11.67, "static_permittivity": 13.6, "mean_longitudinal_optical_phonon_meV": 36}, "masses_of_one_band_and_valley_in_HSE06": {"electron": {"density_of_states": 0.061, "harmonic_mean": 0.061}, "hole": {"density_of_states": 0.58, "harmonic_mean": 0.13}}}, "notes_on_the_results": {"notes_with_values_in_HSE06_unless_they_name_another_method": ["In the search for starts this pair at -2 lay above its separated parts at every Fermi level, so there it isn't bound, and would last only while they can't move.", "In HISS the bound on the hole's barrier holds only on this straight line. Two parabolas with the mean relaxation energy would cross at under half that height, so a bent path may be far lower.", "In r²SCAN the level lies outside the gap, so one of the two charges would give up its carrier to a band.", "In this host bonds that should be equal can come out slightly unequal. "]}, "run_times": ["HSE06 relaxation and search for lower electronic states in our DFT code, 3 runs (216 atoms): 25 to 33 s each on one H100.", "HSE06 in our DFT code: both charges' relaxations, the points of both curves, and the searches for lower electronic states (216 atoms): 215 s on one H100.", "HSE06 relaxation of the perfect supercell, and band edges in the primitive cell, in our DFT code (216 atoms): 13 s on one H200.", "HSE06 electron–phonon couplings with the band edges in our DFT code (216 atoms): 183 s on one H100.", "DD-r²SCAN in our DFT code: both charges' relaxations, the points of both curves, and the searches for lower electronic states (216 atoms): 287 s on one H100.", "DD-r²SCAN relaxation of the perfect supercell, and band edges in the primitive cell, in our DFT code (216 atoms): 17 s on one H100.", "HISS in our DFT code: both charges' relaxations, the points of both curves, and the searches for lower electronic states (216 atoms): 289 s on one H100.", "HISS relaxation of the perfect supercell, and band edges in the primitive cell, in our DFT code (216 atoms): 24 s on one H100.", "r²SCAN in our DFT code: both charges' relaxations, the points of both curves, and the searches for lower electronic states (216 atoms): 1,844 s on 32 vCPUs (Intel Xeon 6975P-C).", "r²SCAN relaxation of the perfect supercell, and band edges in the primitive cell, in our DFT code (216 atoms): 34 s on 32 vCPUs (AMD EPYC)."]}